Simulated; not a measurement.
{"material": "amorphous Zr₄₆La₂₄Hf₂₁Al₉ oxide", "family": "amorphous high-κ oxides", "design": {"base": "Zr", "second": "Hf", "second_percent": 21, "third": "Al", "third_percent": 9, "fourth": "La", "fourth_percent": 24, "nitrogen": 0}, "nominal_atomic_percent": {"Al": 3.17, "Hf": 7.41, "La": 8.47, "O": 64.73, "Zr": 16.23}, "method": "One cell of this glass, which learned potentials quenched from the melt and DFT then relaxed. One cell's values scatter about the glass's. Springs kept the hot anions from pairing. So fast a quench leaves more disorder than a real glass has, and the composition may really crystallise or unmix. VASP then calculated the cells in r²SCAN+rVV10 at one k-point, without spin. A cell counts as relaxed if no force is over 0.15 eV/Å. A learned potential proposes how the ions follow a strain or a field, and directions in which it slides are pinned. That can leave one cell's modulus a fifth too high. The moduli are Voigt's averages, an upper bound. Neighbours are counted within 1.32 times the cation's usual distance to its three nearest anions, and their means are over the cations. The mean bond length averages each kind of bond's median. The formation energy is from the elements' crystals and molecules, whose runs had their own cutoff and k-meshes, with no correction. The electrons' responses are plain r²SCAN's. The spectrum is of independent electrons on a finer mesh, with the empty bands raised by HSE06's shift. Tauc's line is fitted where α is 30,000 to 200,000 per cm, and no gap is given where it ends well below the cells' lowest transitions. The index is at 633 nm, from ε∞ in a finite field, with that spectrum's dispersion.", "check_against_measurements": {"summary": "Against measurements on dense films and bulk glasses of oxides and oxynitrides, this method's mean error, and its root-mean-square error in a change, were: density 1% low and 5% (45 cases); Young's modulus 18% low and 21% (29 cases); index 1% high and 3% (34 cases); dielectric constant κ 3% low and 37% (76 cases); Tauc gap 13% low and 23% (31 cases, and 1 with no value). Over amorphous materials of all sorts, they were 1% high and 2% for 50 bond lengths, and 1% high and 13% for 53 coordination numbers. No formation energy or thermal conductivity was compared.", "properties": {"density": {"bar": "met", "least_change_taken_as_resolved": "12%"}, "Young's modulus": {"bar": "missed, with an error in a change of 21% (23% among films), against a bar of 11% and 64% for predicting no change", "least_change_taken_as_resolved": "26%"}, "refractive index": {"bar": "missed, with an error in a change of 4.1% among films, against a bar of 3.5% and 19% for predicting no change", "least_change_taken_as_resolved": "7%"}, "dielectric constant κ": {"bar": "missed, with an error in a change of 37% (45% among films), against a bar of 15% and 90% for predicting no change", "least_change_taken_as_resolved": "57%"}, "Tauc gap": {"bar": "missed, with an error in a change of 23%, against a bar of 9% and 39% for predicting no change", "least_change_taken_as_resolved": "26%"}, "mean bond length": {"bar": "missed, with an error in a change of 2.7% among films, against a bar of 2% and 22% for predicting no change", "least_change_taken_as_resolved": "4%"}, "mean coordination number": {"bar": "missed, with an error in a change of 13% (15% among films), against a bar of 10% and 69% for predicting no change", "least_change_taken_as_resolved": "17%"}}}, "known_limit": "In the comparison with measurements, five of nine films with much La or Zr had a calculated κ of 1.6 to 1.8 times the measured one, though two of LaLuO₃ had a third too little. So a rise in κ that comes from adding either may not be real.", "atoms_in_the_cell": {"Al": 2, "Hf": 8, "La": 8, "O": 63, "Zr": 16}, "density_g_per_cm3": 6.297, "youngs_modulus_gpa": 104.549, "mean_coordination": 6.265, "mean_bond_length_angstrom": 2.195, "formation_energy_ev_per_atom": -3.671, "static_dielectric_constant": 21.691, "refractive_index": 2.082, "tauc_gap_ev": 5.329, "bulk_modulus_gpa": 105.174, "shear_modulus_gpa": 39.177, "electronic_dielectric_constant": 4.199, "hse06_gap_between_levels_at_gamma_ev": 5.11, "failures": [], "structure_from_the_learned_potential": {"cubic_cell_side_angstrom": 11.027, "positions_angstrom": {"Al": [[9.115, 0.408, 3.092], [4.983, 9.801, 6.429]], "Hf": [[3.049, 8.141, 8.636], [7.095, 9.093, 1.491], [7.622, 7.99, 5.069], [10.848, 8.171, 10.357], [6.89, 5.165, 3.763], [8.128, 5.789, 0.28], [10.676, 3.169, 0.968], [8.387, 10.917, 6.581]], "La": [[3.226, 2.451, 3.04], [0.494, 0.144, 1.083], [6.572, 8.099, 9.003], [9.404, 3.103, 8.886], [6.841, 2.632, 1.254], [4.997, 0.362, 10.056], [4.294, 5.119, 6.912], [3.238, 9.077, 1.551]], "O": [[2.232, 0.744, 6.813], [0.237, 4.261, 5.307], [4.602, 6.632, 9.245], [8.997, 3.937, 0.114], [8.242, 8.343, 3.059], [5.193, 4.786, 2.638], [8.183, 3.611, 4.31], [5.908, 4.552, 5.375], [0.767, 3.702, 10.285], [2.514, 10.95, 2.814], [7.978, 10.139, 8.427], [1.184, 9.016, 5.434], [5.555, 3.193, 7.488], [5.448, 9.622, 2.536], [8.263, 0.572, 4.611], [5.427, 1.747, 3.041], [3.85, 9.205, 10.181], [7.542, 0.095, 2.256], [8.241, 5.317, 2.293], [10.551, 5.196, 8.496], [2.982, 5.543, 4.764], [2.254, 6.711, 7.255], [7.258, 1.416, 10.408], [4.105, 10.674, 5.148], [3.384, 2.855, 5.548], [8.312, 4.385, 7.192], [10.391, 10.186, 3.07], [10.367, 10.854, 7.157], [2.285, 4.087, 7.621], [6.724, 9.865, 10.706], [8.487, 6.16, 4.898], [1.956, 0.664, 10.255], [10.728, 6.909, 6.29], [1.573, 2.328, 1.328], [3.817, 6.824, 1.443], [6.368, 4.602, 0.056], [6.566, 9.72, 5.621], [1.286, 1.551, 4.497], [11.011, 6.841, 3.651], [9.157, 9.102, 5.767], [10.068, 1.405, 10.48], [3.189, 4.66, 10.364], [10.97, 4.431, 2.383], [6.611, 7.278, 0.546], [1.573, 9.425, 8.098], [6.033, 1.365, 5.68], [4.3, 2.177, 0.639], [8.313, 1.738, 7.278], [3.716, 1.976, 8.903], [0.326, 2.216, 7.835], [9.809, 1.709, 2.13], [9.102, 9.519, 0.686], [2.818, 7.951, 3.734], [5.944, 7.032, 4.148], [4.485, 8.345, 7.199], [7.361, 7.327, 6.965], [0.794, 8.768, 1.145], [9.802, 7.018, 0.649], [10.755, 10.126, 9.853], [9.937, 7.91, 8.569], [1.528, 7.161, 9.849], [5.073, 10.903, 7.784], [8.051, 6.259, 9.339]], "Zr": [[10.218, 8.246, 2.43], [7.156, 3.053, 6.136], [9.06, 6.197, 7.428], [2.082, 10.752, 4.799], [4.747, 5.733, 0.012], [8.609, 10.893, 10.206], [1.398, 5.229, 9.0], [4.332, 1.648, 6.944], [1.494, 6.935, 5.189], [6.168, 0.186, 3.918], [1.376, 2.795, 6.185], [0.937, 0.389, 8.522], [4.147, 6.45, 3.424], [9.949, 4.896, 3.979], [10.831, 8.858, 6.988], [2.696, 2.65, 10.537]]}}, "structure_relaxed_by_dft": {"cubic_cell_side_angstrom": 11.01, "positions_angstrom": {"Al": [[9.119, 0.43, 3.113], [4.959, 9.766, 6.398]], "Hf": [[3.042, 8.13, 8.629], [7.1, 9.079, 1.501], [7.602, 7.974, 5.059], [10.839, 8.167, 10.355], [6.855, 5.156, 3.77], [8.111, 5.794, 0.285], [10.674, 3.179, 0.944], [8.373, 10.889, 6.581]], "La": [[3.27, 2.461, 3.026], [0.502, 0.158, 1.098], [6.534, 8.105, 8.999], [9.389, 3.097, 8.871], [6.908, 2.651, 1.257], [5.019, 0.383, 10.017], [4.309, 5.145, 6.928], [3.251, 9.067, 1.529]], "O": [[2.219, 0.728, 6.781], [0.254, 4.283, 5.287], [4.594, 6.609, 9.223], [8.993, 3.95, 0.092], [8.241, 8.306, 3.051], [5.148, 4.774, 2.629], [8.155, 3.594, 4.315], [5.884, 4.54, 5.378], [0.771, 3.695, 10.254], [2.513, 10.936, 2.791], [7.962, 10.11, 8.417], [1.186, 8.985, 5.441], [5.532, 3.168, 7.492], [5.449, 9.602, 2.533], [8.251, 0.587, 4.622], [5.468, 1.76, 3.025], [3.9, 9.195, 10.148], [7.563, 0.066, 2.27], [8.186, 5.236, 2.274], [10.534, 5.192, 8.496], [2.978, 5.547, 4.787], [2.23, 6.681, 7.294], [7.284, 1.42, 10.394], [4.087, 10.654, 5.124], [3.378, 2.818, 5.49], [8.291, 4.382, 7.176], [10.388, 10.186, 3.097], [10.346, 10.84, 7.154], [2.302, 4.06, 7.593], [6.745, 9.86, 10.703], [8.452, 6.147, 4.863], [1.966, 0.634, 10.267], [10.693, 6.9, 6.294], [1.584, 2.353, 1.331], [3.795, 6.818, 1.432], [6.367, 4.596, 0.051], [6.548, 9.706, 5.6], [1.241, 1.547, 4.483], [10.977, 6.824, 3.656], [9.141, 9.086, 5.756], [10.083, 1.418, 10.491], [3.18, 4.652, 10.34], [10.93, 4.463, 2.352], [6.6, 7.273, 0.552], [1.573, 9.412, 8.106], [6.014, 1.356, 5.67], [4.319, 2.175, 0.606], [8.284, 1.726, 7.291], [3.659, 1.936, 8.865], [0.321, 2.21, 7.812], [9.77, 1.742, 2.135], [9.123, 9.506, 0.696], [2.776, 7.93, 3.708], [5.926, 7.031, 4.134], [4.469, 8.304, 7.169], [7.342, 7.323, 6.952], [0.81, 8.764, 1.144], [9.78, 7.017, 0.659], [10.736, 10.122, 9.834], [9.922, 7.906, 8.576], [1.532, 7.159, 9.849], [5.067, 10.867, 7.755], [8.025, 6.265, 9.332]], "Zr": [[10.221, 8.246, 2.437], [7.133, 3.037, 6.146], [9.038, 6.194, 7.447], [2.053, 10.738, 4.782], [4.734, 5.712, 0.022], [8.618, 10.865, 10.191], [1.412, 5.234, 8.959], [4.303, 1.632, 6.912], [1.454, 6.904, 5.171], [6.171, 0.182, 3.913], [1.363, 2.794, 6.156], [0.951, 0.395, 8.52], [4.119, 6.45, 3.419], [9.906, 4.865, 3.962], [10.811, 8.847, 6.984], [2.693, 2.643, 10.517]]}}, "run_times": ["melt and quench on the learned potential PET-MAD-S 1.6 (with VASP's single points, to correct its pressure), 6 runs (97 to 102 atoms): 4,894 to 6,833 s each on 4 vCPUs (AMD EPYC, Intel Xeon).", "r²SCAN+rVV10 relaxation in VASP, 6 runs (97 to 102 atoms): 397 to 1,290 s each on 16 vCPUs (AMD EPYC, Intel Xeon).", "r²SCAN response to a field in VASP, 4 runs (97 to 99 atoms): 2,687 to 4,079 s each on 16 vCPUs (AMD EPYC).", "r²SCAN+rVV10 force constants in VASP, 4 runs (97 to 99 atoms): 600 to 929 s each on 16 vCPUs (AMD EPYC, Intel Xeon).", "r²SCAN+rVV10 elastic constants in VASP, 6 runs (97 to 102 atoms): 1,330 to 2,524 s each on 16 vCPUs (AMD EPYC, Intel Xeon).", "HSE06 levels in VASP, 4 runs (97 to 99 atoms): 359 to 545 s each on 16 vCPUs (AMD EPYC, Intel Xeon).", "r²SCAN optical spectrum in VASP, 4 runs (97 to 99 atoms): 748 to 1,158 s each on 16 vCPUs (AMD EPYC, Intel Xeon).", "r²SCAN response to a field in VASP (again, by damped steps, as the Born charges had missed their sum rule) (99 atoms): 3,556 s on 16 vCPUs (AMD EPYC)."]}